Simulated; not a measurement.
{"formula": "BaZn2Si2O7", "space_group": "Cmcm", "property": "spin–orbit splittings at the band edges", "method": {"name": "r²SCAN with spin–orbit coupling", "program": "dft", "known_error": "In our tests on 11 semiconductors with no atom heavier than tellurium, r²SCAN's split-off energies were typically 5% under the measured ones (in Carrier and Wei, arXiv:cond-mat/0403409), while its gaps are usually too narrow, and its spin splittings have had only one test against measurement (Sakano et al., arXiv:1205.3005)."}, "notes": ["The bands, and so the gap, were made self-consistent with spin–orbit coupling, with no atom moved.", "The crystal has an inversion, which with time reversal keeps every level twofold, so no band's spins are split.", "Coordinates of k are in the reciprocal axes of the conventional cell.", "The remaining notes are on the crystal's structure and ground state.", "The gap in r²SCAN is typically 20 to 30% too narrow, by our tests."], "values": {"r²SCAN_gap_without_the_coupling_eV": 4.02, "r²SCAN_gap_with_the_coupling_eV": 4.02, "valence_top_at": "zone-boundary point k = (1, 0, 0)", "conduction_bottom_at": "Γ", "valence_spin_splitting_meV": 0, "valence_spin_splitting_coefficient_α_eV_Å": 0, "conduction_spin_splitting_meV": 0, "conduction_spin_splitting_coefficient_α_eV_Å": 0}, "structure": {"cell": {"a": 12.96, "b": 7.838, "c": 6.625}, "sites": [["Ba", "4c", 0, 0.2335, 0.25], ["Zn", "8e", 0.2747, 0, 0], ["Si", "8g", 0.1187, 0.7962, 0.25], ["O", "4c", 0, 0.8811, 0.25], ["O", "8g", 0.1929, 0.9663, 0.25], ["O", "16h", 0.1317, 0.3104, 0.5445]], "relaxed_in": "r²SCAN", "starting_structure": "a calculated one from the Materials Project"}, "ground_state": {"method": "r²SCAN", "program": "dft", "energy_above_hull_meV_per_atom": 0, "magnetic_order": "none"}, "notes_on_the_results": {"notes": ["Without the coupling, neither edge is a threefold level that lies clear of the other bands, so no split-off energy is given.", "The remaining notes are on the crystal's structure and ground state.", "The crystal's relaxation began in space group Cmc2_1 with 24 atoms in the primitive cell, and ended within 0.03 Å of the higher symmetry of space group Cmcm."]}, "run_times": {"this_property": ["r²SCAN+SOC single point with band energies (24 atoms, 36 k-points, with a search for the band edges): 5.7 min on 16 vCPUs (AMD EPYC)."]}}